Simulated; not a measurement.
{"formula": "Ba2YWO6", "space_group": "R-3m", "property": "a calculation that gave no result", "of": {"calculation": "magnetocrystalline anisotropy", "settings": {"functional": "r2SCAN", "self-consistent": false}}, "method": {"name": "magnetocrystalline anisotropy, for the crystal as relaxed in r²SCAN+U (U = 3 eV on W)", "program": "dft"}, "notes": ["The remaining notes are on the crystal's structure and ground state.", "The gap in r²SCAN+U may be too narrow, but a U on Mo or W can also open a gap in a crystal that is really a metal.", "The magnetic orders were compared without spin–orbit coupling, which is strong on W, and can change which is lowest.", "r²SCAN+U can choose the wrong magnetic order, or give one to a crystal that really has none.", "A U can give moments to a compound with one d electron that really has none, as it does the metal SrVO₃, and VO₂, whose ions really pair.", "With a U, an order of the d orbitals can distort a crystal far more than it really does."], "caution": "The crystal's structure or ground state is in some doubt; see the notes after the results.", "structure": {"cell": {"a": 5.994, "c": 14.393}, "sites": [["Ba", "6c", 0, 0, 0.2511], ["Y", "3a", 0, 0, 0], ["W", "3b", 0, 0, 0.5], ["O", "18h", 0.1581, 0.8419, 0.5769]], "relaxed_in": "r²SCAN+U (U = 3 eV on W)", "starting_structure": "a guess, made by putting other elements into another crystal's structure, and relaxing or resizing it with learned potentials"}, "ground_state": {"method": "r²SCAN+U", "program": "dft", "energy_above_hull_meV_per_atom": 1, "magnetic_order": "antiferromagnetic"}, "notes_on_the_results": {"notes": ["The anisotropy is not settled, since r²SCAN loses the gap that the crystal has in its ground state; and since the spins' response to spin–orbit coupling could not be solved in second variation. The finest k-mesh has 147 points, with a smearing of 0.1 eV.", "The remaining notes are on the crystal's structure and ground state.", "The crystal's relaxation began in space group Fm-3m with 10 atoms in the primitive cell, and didn't keep that symmetry.", "The lowest calculated mixture of competing phases rests on the fitted energy of W, with which that metal's compounds are usually off by 0.1 eV for each of its atoms, and seldom by over 0.3. Alloys and other metal-rich compounds of W are left out in r²SCAN+U, and one of them might lower the mixture."]}, "run_times": {"this_calculation": ["r²SCAN single point with force-theorem magnetic anisotropy, stopped by an error (20 atoms, 32 k-points, spin-polarised): 53 s on 16 vCPUs (Intel Xeon).", "r²SCAN single point, 2 runs (20 atoms, 32 k-points, spin-polarised): 84 s to 1.8 min each on 4 vCPUs (Intel Xeon).", "r²SCAN single point, 2 runs (20 atoms, 147 k-points, spin-polarised): 56 to 62 s each on 16 vCPUs (Intel Xeon).", "pymatgen, Ewald sums of magnetic dipoles: 1 s on 4 vCPUs (AMD EPYC).", "Together these used 58 vCPU-minutes."]}}